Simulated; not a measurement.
{"formula": "Sr3Au2Zn2Sb4", "space_group": "P-3m1", "property": "relaxed structure and formation energy", "method": {"name": "r²SCAN+rVV10", "program": "dft"}, "notes": ["A learned potential took the relaxation's first steps, and DFT finished it. No distortion of lower symmetry was looked for, except any that an order of spins or orbitals brings, so the crystal may be unstable against one.", "The values with spin–orbit coupling rest on a further run, with no atom moved. All the others leave it out.", "The hull is built from a list of measured and predicted phases of these elements, in the same method. Most of those were relaxed by a learned potential and then loosely by DFT, which in a few left the potential's cell as it was.", "In our tests the cohesive energies of 22 transition metals missed by 0.4 eV per atom on average, and a compound carries its elements' errors in proportion.", "A label such as Sr1 counts that element's sites, in the structure's order.", "Our list of phases has no other structure of this formula, so none was compared."], "caution": "Some of these results are doubtful; see the notes after them.", "structure": {"cell": {"a": 4.637, "c": 16.246}, "sites": [["Sr", "1a", 0, 0, 0], ["Sr", "2c", 0, 0, 0.27], ["Au", "2d", "1/3", "2/3", 0.1364], ["Zn", "2d", "1/3", "2/3", 0.5643], ["Sb", "2d", "1/3", "2/3", 0.3945], ["Sb", "2d", "1/3", "2/3", 0.8657]], "relaxed_in": "r²SCAN+rVV10", "before_relaxation": {"source": "a calculated one, made by putting other elements into a structure from the Materials Project or the Crystallography Open Database and relaxing it with the learned potential PET-OMat", "space_group": "P-3m1", "cell": {"a": 4.722, "c": 16.354}, "sites": [["Sr", "1a", 0, 0, 0], ["Sr", "2c", 0, 0, 0.2711], ["Au", "2d", "1/3", "2/3", 0.1365], ["Zn", "2d", "1/3", "2/3", 0.5663], ["Sb", "2d", "1/3", "2/3", 0.3956], ["Sb", "2d", "1/3", "2/3", 0.8642]]}}, "values": {"formation_energy_eV_per_atom": -0.806, "energy_above_hull_meV_per_atom": 10, "cohesive_energy_eV_per_atom": 3.35, "band_gap_eV": 0.0, "states_at_fermi_level_per_eV_per_atom": 0.03, "unenhanced_sommerfeld_coefficient_mJ_per_K2_per_mol_of_atoms": 0.08, "density_g_per_cm3": 7.0, "volume_Å3_per_atom": 27.5, "magnetic_order": "none", "formation_energy_with_spin_orbit_eV_per_atom": -0.809, "band_gap_with_spin_orbit_eV": 0.0, "states_at_fermi_level_with_spin_orbit_per_eV_per_atom": 0.04, "dimensions_of_bonding": 3, "is_polar": false, "nearest_neighbours_Å": {"Au–Sb": 2.68, "Zn–Sb": 2.76, "Sr–Sb": 3.36}, "neighbours": {"Sr1": "6 Sb at 3.45 Å and 6 Au at 3.47 Å", "Sr2": "6 Sb (3 at 3.36 and 3 at 3.47 Å), 3 Au at 3.45 Å and 3 Zn at 3.80 Å", "Au": "3 Sb at 2.68 Å and 6 Sr (3 at 3.45 and 3 at 3.47 Å)", "Zn": "4 Sb at 2.76 Å, 3 Zn at 3.40 Å and 3 Sr at 3.80 Å", "Sb1": "4 Zn at 2.76 Å and 3 Sr at 3.36 Å", "Sb2": "3 Au at 2.68 Å and 6 Sr (3 at 3.45 and 3 at 3.47 Å)"}, "lowest_mixture_of_other_formulas": [{"formula": "SrAuSb", "space_group": "P6_3/mmc", "share_of_atoms": 0.545, "formation_energy_eV_per_atom": -1.002}, {"formula": "SrZn2Sb2", "space_group": "P-3m1", "share_of_atoms": 0.455, "formation_energy_eV_per_atom": -0.593, "structure_is_from": "the Materials Project"}], "energy_above_that_mixture_meV_per_atom": 10}, "notes_on_the_results": {"notes": ["The states at the Fermi level are averaged over about 0.1 eV. Its bands overlap so little that this average may be what gives it most of them, so they and the Sommerfeld coefficient are only rough.", "The formation energy is relative to fcc Sr (ferromagnetic in r²SCAN+rVV10, unlike the real metal; the moments lower that metal by about 8 meV per Sr atom), fcc Au, hcp Zn and rhombohedral Sb.", "No lower state came from starting with parallel spins.", "It has no gap, as the valence and conduction bands overlap, by at least 0.06 eV.", "With spin–orbit coupling it has no gap, as the valence and conduction bands overlap by at least 0.04 eV. Without it there is none, as they overlap by at least 0.06 eV. The two overlaps come from different k-points, so a change in them needn't all be the coupling's.", "Its bands, in r²SCAN+rVV10, touch or overlap only slightly, and that functional can close a real gap."], "on_the_method": {"known_error": "On compounds with a large volume per atom in our tests, it missed measured formation enthalpies by 0.06 eV per atom and volumes by 1.7% on average. Its competing phases and elements may have used any of our builds. Put on one zero, their energies agreed within 0.13 meV per atom in nine of ten, but about one magnetic run in fifty ended in another state."}}, "run_times": {"relaxation_and_ground_state": ["The learned potential PET-MAD, first guess at the structure, which DFT may not use (11 atoms): 12 s on 4 vCPUs (AMD EPYC).", "r²SCAN+rVV10 single point, 3 runs (11 atoms): from 11 s (144 k-points, light settings) to 22 s (256 k-points) on 4 vCPUs (AMD EPYC), summing to 46 s.", "r²SCAN+rVV10 single point, 3 runs (11 atoms): from 7 s (144 k-points, spin-polarised, light settings) to 11 s (324 k-points) on 16 vCPUs (AMD EPYC), summing to 25 s.", "r²SCAN+rVV10 relaxation (11 atoms, 98 k-points, 6 steps): 9 s on 16 vCPUs (AMD EPYC).", "r²SCAN+rVV10 single point with band energies, 4 runs (11 atoms, 225 k-points): from 8 s (bands at 37 k-points) to 36 s (bands at 353 k-points) on 16 vCPUs (AMD EPYC), summing to 65 s.", "r²SCAN+rVV10 single point with density of states (11 atoms, 98 k-points, 784-point k-mesh for the density of states): 15 s on 16 vCPUs (AMD EPYC).", "r²SCAN+rVV10+SOC single point with density of states (11 atoms, 98 k-points, 784-point k-mesh for the density of states): 3.3 min on 16 vCPUs (Intel Xeon).", "r²SCAN+rVV10+SOC single point with band energies (11 atoms, 98 k-points, bands at 11 k-points): 14 s on 16 vCPUs (AMD EPYC).", "Together these used 91 vCPU-minutes."]}}